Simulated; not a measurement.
{"formula": "PtCrO2", "space_group": "R-3m", "property": "electric field gradients and quadrupole couplings", "method": {"name": "r²SCAN+U (U = 1 eV on Cr)", "program": "dft", "known_error": "In our tests on 74 crystals, none a known magnet or with a U, 83 quadrupole couplings lay typically 10% from the measured ones, but small ones can be far off, and in four salts with nearly degenerate d orbitals Fe's Mössbauer splittings were mostly 1.6 to 3 times too large."}, "notes": ["The gradients are for atoms at rest. Vzz is the tensor's principal value of largest size. A coupling is the size of eQVzz/h, for the isotope's tabulated quadrupole moment Q (Stone, IAEA, INDC(NDS)-0833, 2021).", "Spin–orbit coupling is left out, which can move the gradients at and beside Pt. In our tests it moved some heavy elements' by next to nothing, and Bi's in Bi₂Se₃ by over half.", "The gradients are those of the magnetic state, whose order, uneven filling of the orbitals or slight distortion can give a site a gradient or an asymmetry that the structure's symmetry forbids. Where it makes a site's atoms differ, the largest is given. An NQR line leaves out the hyperfine field of that order, which would split it.", "The remaining notes are on the crystal's structure and ground state.", "A non-collinear magnetic order, of which none was calculated, may be lower.", "r²SCAN+U can choose the wrong magnetic order, or give one to a crystal that really has none."], "caution": "Some of these results are doubtful; see the notes after them.", "values": {"sites": {"Pt": {"Vzz_1e21_V_per_m2": null}, "Cr": {"Vzz_1e21_V_per_m2": 1.44, "asymmetry": 0.26, "isotope": "53Cr", "quadrupole_coupling_size_MHz": 5.23, "highest_NQR_line_MHz": 2.64}, "O": {"Vzz_1e21_V_per_m2": 6.4, "asymmetry": 0.02, "Vzz_axis": "along c (towards a neighbouring Pt)", "isotope": "17O", "quadrupole_coupling_size_MHz": 3.96, "highest_NQR_line_MHz": 1.19}}}, "structure": {"cell": {"a": 2.911, "c": 18.249}, "sites": [["Pt", "3a", 0, 0, 0], ["Cr", "3b", 0, 0, 0.5], ["O", "6c", 0, 0, 0.1103]], "relaxed_in": "r²SCAN+U (U = 1 eV on Cr)", "starting_structure": "a calculated one from the Materials Project"}, "ground_state": {"method": "r²SCAN+U", "program": "dft", "energy_above_hull_meV_per_atom": 0, "magnetic_order": "antiferromagnetic"}, "notes_on_the_results": {"notes": ["In 10²¹ V/m², Vzz comes out as +6.63 (asymmetry 0.02) at Pt. That isn't given as a value, since it's what is left of large parts that cancel, on which our codes have disagreed.", "Among the atoms of O, Vzz lies along 2 different directions.", "By Löwdin's projections, O's p orbital along the axis of Vzz holds 1.59 electrons, and the two across it 1.72 each on average. These counts move charge from anions to cations, so they compare only between sites with like neighbours, and to about 0.03 electron. In our tests an imbalance of under 0.2 electron followed the gradient poorly.", "At Cr, a coarser mesh of k-points may change the gradient by up to a quarter, or by 0.04 × 10²¹ V/m² where it is small.", "The remaining notes are on the crystal's structure and ground state.", "In its magnetic order, a distortion strains the crystal by up to 0.4% and shifts atoms by up to 0.02 Å, which is averaged out in the structure that is given.", "The electrons with a U may settle in several states, and this is the lowest that a search found in this cell.", "The crystal comes out as a metal with its U, which suits insulators: a U favours moments, and an order of charges or orbitals that would open a gap can be missed."]}, "run_times": {"this_property": ["r²SCAN+U single point with electric field gradients, 2 runs (16 atoms, spin-polarised): 2.2 min (480 k-points) and 2.4 min (1,008 k-points) on 16 vCPUs (Intel Xeon).", "r²SCAN+U single point (16 atoms, 1,568 k-points, spin-polarised): 3.5 min on 16 vCPUs (Intel Xeon).", "Together these used 2.2 vCPU-hours."]}}